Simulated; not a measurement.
{"formula": "NbRh3", "space_group": "Pm-3m", "property": "the elastic constants, and the bulk, shear and Young's moduli, in a hybrid", "method": {"name": "small strains in a hybrid, starting from the crystal as relaxed in PBE0", "program": "dft", "run_in": "PBE0", "as_run": ["The DFT code strained the relaxed crystal in PBE0. Its stresses are corrected for a coarse k-mesh by runs of r²SCAN. r²SCAN has next to no gap there, so that correction is rough. With unscreened exchange a metal's shear constants may be further off."], "in_general": "The crystal is strained slightly along each independent direction, in the hybrid that relaxed it and its own magnetic order. Each cell's atoms are relaxed on a coarse k-mesh, and r²SCAN's change of stress on a fine one corrects for that, except in a magnetic or correlated insulator, or where a strain nearly closes r²SCAN's gap. The moduli are Hill's means at 0 K. The DFT code relaxes the crystal and each strained cell's atoms, and gives the stresses. Our own scripts combine them and fit the constants."}, "caution": "Some of these results are doubtful; see the notes after them.", "structure": {"cell": {"a": 3.847}, "sites": [["Nb", "1a", 0, 0, 0], ["Rh", "3c", 0, 0.5, 0.5]], "relaxed_in": "PBE0", "starting_structure": "a measured one from the Crystallography Open Database"}, "values": {"bulk_modulus_in_GPa": 290, "shear_modulus_in_GPa": 176, "Young's_modulus_in_GPa": 439}, "notes_on_the_results": {"notes": ["The DFT code strained the relaxed crystal in PBE0. Its stresses are corrected for a coarse k-mesh by runs of r²SCAN. r²SCAN has next to no gap there, so that correction is rough. With unscreened exchange a metal's shear constants may be further off.", "Elastic constants in GPa (atoms relaxed under strains of about 2%): C₁₁ = 479, C₁₂ = 195, C₄₄ = 203.", "A polycrystal, by Hill's mean: bulk modulus 290 GPa, shear modulus 176 GPa, Young's modulus 439 GPa, Poisson's ratio 0.25.", "With 686 k-points on the coarse mesh in place of 500, the bulk and shear moduli are 290 and 180 GPa, and single strains' stiffnesses move by up to 6%.", "Held at the hybrid's lattice and not its own, and with its atoms relaxed, r²SCAN gives a bulk modulus of 295 GPa and a shear modulus of 167 GPa."], "on_the_method": {"caveats": ["With 686 k-points on the coarse mesh in place of 500, the bulk and shear moduli are 290 and 180 GPa, and single strains' stiffnesses move by up to 6%."]}}, "run_times": {"this_calculation": ["r²SCAN relaxation in a fixed cell for the elastic constants, 3 runs (4 atoms, 19×19×19 k-mesh, 1 step): 14 to 22 s each on 16 vCPUs, summing to 51 s.", "PBE0 relaxation in a fixed cell for the elastic constants, 2 runs (4 atoms, 500 k-points, 1 step): 42 to 63 s each on 16 vCPUs (AMD EPYC).", "r²SCAN single point for the elastic constants, 4 runs (4 atoms): from 4 s (686 k-points) to 5 s (500 k-points) on 4 vCPUs, summing to 18 s.", "r²SCAN single point for the elastic constants, 2 runs (4 atoms, 19×19×19 k-mesh): 11 s each on 16 vCPUs (Intel Xeon).", "PBE0 single point for the elastic constants, 2 runs (4 atoms, 686 k-points): 63 to 79 s each on 16 vCPUs (AMD EPYC).", "Together these used 87 vCPU-minutes."]}}